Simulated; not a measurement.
{"formula": "AgAsS2", "space_group": "R-3", "property": "dielectric response", "method": {"name": "r²SCAN perturbation theory, at 0 K", "program": "dft"}, "notes": ["The indices and the reflectance, at normal incidence, hold well below the gap and above the vibrations, and the polarisability is by Clausius and Mossotti's relation. A single permittivity is a mean over directions, and the single index and the reflectance follow from the mean electronic permittivity. The principal indices are listed lowest first, and the birefringence is their spread.", "Tensors have x along a and y in the plane of a and b, and a Born tensor is that of the atom at its site's listed position, with a row for each direction of the field. An element's sites are numbered in the structure's order.", "The listed frequencies are harmonic, at Γ and transverse, with each degenerate set given once. Stability away from Γ wasn't calculated.", "The remaining notes are on the crystal's structure and ground state.", "r²SCAN puts Cu's and Ag's filled d levels too high, so such a compound's gap is typically 0.6 to 1.1 eV too narrow, and can close."], "caution": "Some of these results are doubtful; see the notes after them.", "values": {"static_permittivity": 11.5, "electronic_permittivity": 7.74, "ionic_permittivity": 3.77, "refractive_index": 2.78, "principal_refractive_indices": [2.462, 2.928, 2.928], "birefringence": 0.466, "reflectance_below_the_gap": 0.222, "electronic_polarisability_Å3_per_formula_unit": 14.6, "static_permittivity_tensor": [[13.2, 0, 0], [0, 13.2, 0], [0, 0, 8.03]], "electronic_permittivity_tensor": [[8.57, 0, 0], [0, 8.57, 0], [0, 0, 6.06]], "born_charges_e": [{"site": "Ag", "mean": 1.16, "tensor": [[1.11, -0.14, 0.08], [0.01, 1.31, 0], [-0.09, -0.01, 1.06]]}, {"site": "As", "mean": 1.95, "tensor": [[2.79, 0.2, 0.61], [0.07, 2.17, -0.35], [0.34, 0.02, 0.9]]}, {"site": "S1", "mean": -1.71, "tensor": [[-2.32, -0.18, -0.35], [-0.19, -1.42, -0.17], [-0.12, 0.14, -1.4]]}, {"site": "S2", "mean": -1.4, "tensor": [[-1.8, -0.44, -0.11], [-0.45, -1.84, 0.21], [0.08, 0.1, -0.56]]}], "infrared_active_frequencies_cm-1": [45, 49, 60, 65, 73, 87, 93, 93, 124, 134, 167, 176, 187, 201, 204, 236, 276, 303, 348, 356, 379, 386], "permittivity_that_each_adds": [0.22, 0.03, 0.11, 0.21, 0.72, 0.01, 0.0, 0.05, 0.02, 0.13, 0.24, 0.18, 0.21, 0.82, 0.02, 0.02, 0.0, 0.64, 0.03, 0.01, 0.04, 0.04], "other_optical_frequencies_cm-1": [33, 41, 45, 47, 48, 62, 83, 84, 98, 103, 128, 134, 164, 184, 184, 211, 213, 236, 270, 305, 349, 355, 374, 382], "highest_polar_longitudinal_frequency_cm-1": 388}, "measured": ["Measured: refractive index 2.6 (trechmannite, at 671 nm, lithium light).", "Measured: size of the birefringence 0.05 (trechmannite, at 589 nm)."], "structure": {"cell": {"a": 13.924, "c": 9.473}, "sites": [["Ag", "18f", -0.0013, 0.4144, 0.1805], ["As", "18f", 0.0443, 0.8801, 0.7995], ["S", "18f", 0.0244, 0.5839, 0.329], ["S", "18f", 0.0424, 0.8811, 0.3161]], "relaxed_in": "r²SCAN", "starting_structure": "a measured one from the Crystallography Open Database"}, "ground_state": {"method": "r²SCAN", "program": "dft", "energy_above_hull_meV_per_atom": 0, "magnetic_order": "none"}, "notes_on_the_results": {"notes": ["The k-mesh may be coarse for the vibrations. It wasn't refined further, since a small error in their forces would change the static permittivity by under 4%.", "Of the 3.77 that the ions add to the mean permittivity, 0.82 comes from the vibration at 201 cm⁻¹ (kinetic energy 83% S), 0.72 from that at 73 cm⁻¹ (53% Ag, 30% As and 17% S) and 0.64 from that at 303 cm⁻¹ (78% S and 21% As). The lowest vibration that adds 0.1 or more is at 45 cm⁻¹ (90% Ag), and adds 0.22. The polar vibrations' mean frequency, weighted by what each adds and taken over inverse squares, is 96 cm⁻¹.", "The lowest optical vibration's kinetic energy is 75% Ag, 14% As and 10% S, and the highest one's 76% S and 24% As.", "The structure's symmetry forbids piezoelectricity."], "on_the_method": {"known_error": "In our tests against measurements, in r²SCAN, electronic permittivities over 5, in transition metals' compounds, were typically 16% too high (12 crystals), and static ones under 20 in those compounds were 13% off (10, mostly measured at room temperature)."}}, "run_times": {"this_property": ["r²SCAN DFPT Γ-point phonons, permittivity and Born charges with their ground state (24 atoms, 28 k-points, further k-points of its own for the field's response): 2.4 min on 16 vCPUs (AMD EPYC)."]}}